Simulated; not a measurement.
{"formula": "Ti2Ni2Rh2GaAl", "space_group": "P-4m2", "property": "relaxed structure and formation energy", "method": {"name": "r²SCAN", "program": "dft", "known_error": "On alloys and other crystals with few anions or none in our tests, it missed measured formation enthalpies by 0.05 eV per atom and volumes by 1.5% on average. Its competing phases and elements may have used any of our builds. Put on one zero, their energies agreed within 0.13 meV per atom in nine of ten, but about one magnetic run in fifty ended in another state."}, "notes": ["The hull is built from a list of measured and predicted phases of these elements, in the same method. Most of those were relaxed by a learned potential and then loosely by DFT, which in a few left the potential's cell as it was.", "In our tests the cohesive energies of 22 transition metals missed by 0.4 eV per atom on average, and a compound carries its elements' errors in proportion.", "The states at the Fermi level are averaged over about 0.1 eV.", "A label such as Ti1 counts that element's sites, in the structure's order.", "Our list of phases has no other structure of this formula, so none was compared."], "caution": "Some of these results are doubtful; see the notes after them.", "structure": {"cell": {"a": 3.918, "c": 6.936}, "sites": [["Ti", "1a", 0, 0, 0], ["Ti", "1c", 0.5, 0.5, 0.5], ["Ni", "2g", 0, 0.5, 0.2492], ["Rh", "2g", 0, 0.5, 0.7472], ["Ga", "1b", 0.5, 0.5, 0], ["Al", "1d", 0, 0, 0.5]], "relaxed_in": "r²SCAN", "before_relaxation": {"source": "a calculated one from the Open Quantum Materials Database", "space_group": "P-4m2", "cell": {"a": 4.256, "c": 6.024}, "sites": [["Ti", "1a", 0, 0, 0], ["Ti", "1c", 0.5, 0.5, 0.5], ["Ni", "2g", 0, 0.5, 0.2508], ["Rh", "2g", 0, 0.5, 0.7472], ["Ga", "1b", 0.5, 0.5, 0], ["Al", "1d", 0, 0, 0.5]]}}, "values": {"formation_energy_eV_per_atom": -0.76, "energy_above_hull_meV_per_atom": 56, "cohesive_energy_eV_per_atom": 5.26, "band_gap_eV": 0.0, "states_at_fermi_level_per_eV_per_atom": 0.28, "unenhanced_sommerfeld_coefficient_mJ_per_K2_per_mol_of_atoms": 0.66, "density_g_per_cm3": 8.04, "volume_Å3_per_atom": 13.31, "magnetic_order": "none", "dimensions_of_bonding": 3, "is_polar": false, "nearest_neighbours_Å": {"Rh–Al": 2.6, "Ti–Rh": 2.6, "Ni–Ga": 2.61, "Ti–Ni": 2.61}, "neighbours": {"Ti1": "4 Ni at 2.61 Å, 4 Rh at 2.63 Å and 4 Ga at 2.77 Å [cuboctahedron]", "Ti2": "4 Rh at 2.60 Å, 4 Ni at 2.62 Å and 4 Al at 2.77 Å [cuboctahedron]", "Ni": "4 Ti (2 at 2.61 and 2 at 2.62 Å), 2 Ga at 2.61 Å, 2 Al at 2.62 Å and 4 Rh at 2.77 Å [cuboctahedron]", "Rh": "4 Ti (2 at 2.60 and 2 at 2.63 Å), 2 Al at 2.60 Å, 2 Ga at 2.63 Å and 4 Ni at 2.77 Å [cuboctahedron]", "Ga": "4 Ni at 2.61 Å, 4 Rh at 2.63 Å and 4 Ti at 2.77 Å [cuboctahedron]", "Al": "4 Rh at 2.60 Å, 4 Ni at 2.62 Å and 4 Ti at 2.77 Å [cuboctahedron]"}, "shortest_distances_of_other_pairs_Å": {"Ti–Ti": 3.92, "Ni–Ni": 3.92, "Rh–Rh": 3.92, "Ga–Ga": 3.92, "Al–Al": 3.92}, "lowest_mixture_of_other_formulas": [{"formula": "Rh2TiAl", "space_group": "I4/mmm", "share_of_atoms": 0.5, "formation_energy_eV_per_atom": -1.077, "structure_is_from": "OQMD"}, {"formula": "Ni2TiGa", "space_group": "Fm-3m", "share_of_atoms": 0.5, "formation_energy_eV_per_atom": -0.555, "structure_is_from": "the Materials Project"}], "energy_above_that_mixture_meV_per_atom": 56}, "notes_on_the_results": {"notes": ["DFT reaches this structure both by itself and after a learned potential has taken the relaxation's first steps. No distortion of lower symmetry was looked for, except any that an order of spins or orbitals brings, so the crystal may be unstable against one.", "The crystal's relaxation moved far from the starting structure.", "The formation energy is relative to ω-Ti (lower in r²SCAN than its usual form), ferromagnetic fcc Ni, fcc Rh, α-Ga and fcc Al.", "No lower state came from starting with parallel or opposed spins.", "It has no gap, as the valence and conduction bands overlap, by at least 0.53 eV."]}, "run_times": {"relaxation_and_ground_state": ["The learned potential PET-OMat, first guess at the structure, which DFT may not use (8 atoms): 11 s on 4 vCPUs (AMD EPYC).", "r²SCAN single point, 34 runs: from 8 s (8 atoms, 294 k-points, light settings) to 42 s (16 atoms, 196 k-points, spin-polarised, light settings) on 4 vCPUs (AMD EPYC), summing to 12 min.", "r²SCAN single point, 10 runs (16 atoms, spin-polarised): from 12 s (150 k-points, light settings) to 75 s (400 k-points) on 16 vCPUs (AMD EPYC), summing to 4.8 min.", "r²SCAN relaxation, 2 runs (8 atoms): 23 s (384 k-points, 5 steps) and 31 s (150 k-points, spin-polarised, 7 steps) on 4 vCPUs (AMD EPYC).", "r²SCAN relaxation, 5 runs (spin-polarised): from 15 s (8 atoms, 384 k-points, 4 steps) to 2.2 min (16 atoms, 400 k-points, 9 steps) on 16 vCPUs (AMD EPYC), summing to 6.7 min.", "r²SCAN single point with band energies, 3 runs (8 atoms, 392 k-points): from 13 s (bands at 37 k-points) to 29 s (bands at 205 k-points) on 4 vCPUs (AMD EPYC), summing to 55 s.", "r²SCAN single point with band energies (8 atoms, 392 k-points, bands at 620 k-points): 19 s on 16 vCPUs (AMD EPYC).", "Together these used 4.0 vCPU-hours."]}}